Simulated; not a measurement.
{"formula": "Ce3NpZr2N6", "space_group": "C2/m", "property": "band gap", "method": {"name": "HSE06, without phonons or spin–orbit coupling", "program": "dft", "known_error": "In our tests HSE06 left no gap in two magnets that are measured to have one of about 1 eV or more."}, "notes": ["The calculation keeps the crystal's symmetry, so it could miss a gap that needs orbitals or charges to order, or atoms to pair.", "The remaining notes are on the crystal's structure and ground state.", "r²SCAN leaves the 4f electron of trivalent Ce at the Fermi level, which can make an insulator a metal. A partly filled 4f shell has several states in r²SCAN, and a calculation can end in one that is up to 0.1 eV per atom above the lowest.", "A partly filled 5f shell has several states in r²SCAN, and a calculation can end in one that is up to 0.1 eV per atom above the lowest, with another gap and another ranking of the magnetic orders. In our tests, r²SCAN's volumes for metals with moments on uranium, plutonium or americium ran from 6% too small to 15% too large.", "The ground state's moments on neptunium are the spins alone, without the orbital moments that spin–orbit coupling brings. The real moments on neptunium, and their order, may be quite different, and in many such metals they vanish.", "DFT can miss strong correlation in the 5f bands of neptunium, so the real states at the Fermi level may be quite different.", "r²SCAN can give a metal moments that are too large, or that the real one lacks, and can choose the wrong order."], "caution": "Some of these results are doubtful; see the notes after them.", "structure": {"cell": {"a": 5.907, "b": 10.229, "c": 6.037, "beta": 108.99}, "sites": [["Ce", "2a", 0, 0, 0], ["Ce", "4g", 0, 0.3339, 0], ["Np", "2d", 0, 0.5, 0.5], ["Zr", "4h", 0, 0.1669, 0.5], ["N", "4i", 0.2297, 0, 0.7195], ["N", "8j", 0.2458, 0.3287, 0.7222]], "relaxed_in": "r²SCAN", "starting_structure": "a calculated one from the Alexandria database"}, "values": {"band_gap_eV": 0.0}, "ground_state": {"method": "r²SCAN", "program": "dft", "energy_above_hull_meV_per_atom": 3, "band_gap_eV": 0.0, "band_gap_with_spin_orbit_eV": 0.0, "magnetic_order": "antiferromagnetic"}, "notes_on_the_results": {"notes": ["The moments change markedly in HSE06: one on Ce is 0.86 μB and has turned over, against 0.36 μB in r²SCAN."]}, "run_times": {"this_property": ["HSE06 single point with band energies, 3 runs (24 atoms, 60 k-points, bands at 15 k-points, spin-polarised): 43 to 89 min each on 32 vCPUs (Intel Xeon), summing to 3.0 h.", "PBEsol+U single point, with its SCF unconverged (24 atoms, 12 k-points, spin-polarised): 3.5 min on 4 vCPUs (Intel Xeon).", "PBEsol+U single point, 3 runs (24 atoms, 12 k-points, spin-polarised): 2.1 to 22 min each on 4 vCPUs (Intel Xeon), summing to 27 min.", "PBEsol+U search for the lowest filling of the orbitals (24 atoms, 12 k-points, spin-polarised, light settings): 13 min on 4 vCPUs (Intel Xeon).", "HSE06 single point with band energies, with its SCF unconverged, 2 runs (24 atoms, 60 k-points, bands at 15 k-points, spin-polarised): 8.5 to 14 min each on 32 vCPUs (Intel Xeon).", "Together these used 112 vCPU-hours."]}}